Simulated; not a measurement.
{"formula": "Ba2NdSbO6", "space_group": "Fm-3m", "property": "infrared spectrum", "method": {"name": "r²SCAN, from the harmonic vibrations at Γ and the Born charges", "program": "our DFT code", "known_error": "In our tests of r²SCAN on 200 measured infrared and Raman lines of 41 crystals, half of the frequencies were within 1.6% and nine in ten within 7%, soft ones worst, but no intensity was compared with a measurement; none of those tests used our PAW files with 4f in the core."}, "notes": ["By symmetry, the optical modes are A1g + Eg + 2T2g, seen in Raman spectra alone; 4T1u, seen in infrared spectra alone; and T1g + T2u, seen in neither.", "Only a few kinds of bond are examined in naming a mode's motion, so it may also stretch others.", "The lines are at their harmonic, transverse frequencies, and a negative one is imaginary. Stability away from Γ wasn't calculated. Intensities are areas, averaged over directions and for a mole of the formula as it's written. A relative one has the largest as 100, and is null where symmetry forbids the line. Only the main shares of the kinetic energy are given.", "The values leave out spin–orbit coupling.", "The remaining notes are on the crystal's structure and ground state.", "Nd is calculated as trivalent, with its 4f electrons held in the core, so their moment and levels are left out. Its PAW file is pslibrary's, regenerated with an added f projector that was set by agreement with VASP.", "The gap in r²SCAN is usually too narrow, but the 4f levels that are left out, above all Pr's and Tb's, can really lie inside a wide gap, and make the real one narrower still.", "The ground state's values with spin–orbit coupling are our DFT code's without it, plus the changes that VASP finds in r²SCAN, since our DFT code can't add it with our PAW files that hold 4f electrons in the core."], "caution": "Some of these results are doubtful; see the notes after them.", "values": {"infrared_active_lines": 4, "strongest_line_cm-1": null, "as_calculated_for_the_unstable_structure": {"strongest_line_cm-1": 619, "its_intensity_km_per_mol": 3478, "total_intensity_km_per_mol": 8541, "highest_polar_longitudinal_frequency_cm-1": 717, "lines": [{"frequency_cm-1": -96, "symmetry": "T1g", "relative_intensity": null, "raman_active": false, "kinetic_energy": "O 100%", "motion": "turns SbO₆ groups"}, {"frequency_cm-1": 84, "symmetry": "T1u", "relative_intensity": 36, "raman_active": false, "kinetic_energy": "Ba 54%, O 23%"}, {"frequency_cm-1": 85, "symmetry": "T2g", "relative_intensity": null, "raman_active": true, "kinetic_energy": "Ba 99%"}, {"frequency_cm-1": 188, "symmetry": "T1u", "relative_intensity": 50, "raman_active": false, "kinetic_energy": "Nd 65%, O 28%"}, {"frequency_cm-1": 212, "symmetry": "T2u", "relative_intensity": null, "raman_active": false, "kinetic_energy": "O 100%", "motion": "bends SbO₆ groups"}, {"frequency_cm-1": 320, "symmetry": "T1u", "relative_intensity": 60, "raman_active": false, "kinetic_energy": "Sb 56%, O 40%", "motion": "bends SbO₆ groups"}, {"frequency_cm-1": 360, "symmetry": "T2g", "relative_intensity": null, "raman_active": true, "kinetic_energy": "O 99%", "motion": "bends SbO₆ groups"}, {"frequency_cm-1": 590, "symmetry": "Eg", "relative_intensity": null, "raman_active": true, "kinetic_energy": "O 100%", "motion": "stretches Sb–O antisymmetrically"}, {"frequency_cm-1": 619, "symmetry": "T1u", "relative_intensity": 100, "raman_active": false, "kinetic_energy": "O 94%", "motion": "stretches Sb–O antisymmetrically"}, {"frequency_cm-1": 764, "symmetry": "A1g", "relative_intensity": null, "raman_active": true, "kinetic_energy": "O 100%", "motion": "stretches Sb–O symmetrically"}]}}, "structure": {"cell": {"a": 8.6}, "sites": [["Ba", "8c", 0.25, 0.25, 0.25], ["Nd", "4a", 0, 0, 0], ["Sb", "4b", 0.5, 0.5, 0.5], ["O", "24e", 0.2688, 0, 0]], "relaxed_in": "r²SCAN", "starting_structure": "a calculated one from the Materials Project"}, "ground_state": {"method": "r²SCAN", "program": "our DFT code", "energy_above_hull_meV_per_atom": 5, "magnetic_order_without_4f_moments": "none"}, "notes_on_the_results": {"notes": ["No line or strength counts as a value, since the structure is unstable.", "The Born charges, as means over directions and each element's atoms, are 2.71 for Ba, 4.38 for Nd, 5.01 for Sb and −2.47 for O. A line's dipole needn't follow from the mean Born charges, since their principal values run from −3.48 to −1.96 for O. A flat surface's strongest phonon polariton, at which the permittivity is −1, lies at 694 cm⁻¹.", "An imaginary frequency means that in r²SCAN the crystal would distort along that vibration. Moving the atoms along the vibration at 96i cm⁻¹ would lower the space group to I4/m, R-3 or C2/m, or further, depending on how its components are combined.", "The remaining notes are on the crystal's structure and ground state.", "The crystal lies 5 meV per atom above another structure of this formula, one from the Materials Project in space group R-3."]}, "run_times": {"this_property": ["Our DFT code, r²SCAN DFPT Γ-point phonons, permittivity and Born charges with their ground state (10 atoms, 4×4×4 k-mesh, 4×4×4 k-mesh for the field's response in a reduced basis, 8×8×8 k-mesh for the sum of the electric susceptibility): 5.6 min on 4 vCPUs (Intel Xeon)."]}}